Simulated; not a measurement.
{"formula": "Li2RhOsO6", "space_group": "R3", "property": "a calculation that gave no result", "of": {"calculation": "magnetocrystalline anisotropy", "settings": {"functional": "r2SCAN", "self-consistent": false}}, "method": {"name": "magnetocrystalline anisotropy, for the crystal as relaxed in r²SCAN", "program": "dft"}, "notes": ["The remaining notes are on the crystal's structure and ground state.", "Without a U, r²SCAN can turn an insulating oxide or halide with moments into a metal.", "The magnetic orders were compared without spin–orbit coupling, which is strong on Os, and can change which is lowest.", "r²SCAN can give a metal moments that are too large, or that the real one lacks, and can choose the wrong order."], "caution": "The crystal's structure or ground state is in some doubt; see the notes after the results.", "structure": {"cell": {"a": 5.015, "c": 13.256}, "sites": [["Li", "3a", 0, 0, 0], ["Li", "3a", 0, 0, 0.4995], ["Rh", "3a", 0, 0, 0.7109], ["Os", "3a", 0, 0, 0.2107], ["O", "9b", 0.0081, 0.369, 0.9563], ["O", "9b", 0.0396, 0.6898, 0.7934]], "relaxed_in": "r²SCAN", "starting_structure": "a calculated one from the Alexandria database"}, "ground_state": {"method": "r²SCAN", "program": "dft", "energy_above_hull_meV_per_atom": 31, "magnetic_order": "ferromagnetic", "kind_of_order_is_decided_in_this_method": false}, "notes_on_the_results": {"notes": ["The anisotropy is not settled, since the spins' response to spin–orbit coupling could not be solved.", "The remaining notes are on the crystal's structure and ground state.", "The magnetic order is undecided, since the lowest states are too close to rank with confidence.", "Spin–orbit coupling takes the ground state's density of states at the Fermi level from 0.30 to 0.36 per eV per atom.", "Spin–orbit coupling takes the ground state's largest spin moment from 0.38 to 0.24 μB."]}, "run_times": {"this_calculation": ["r²SCAN single point with force-theorem magnetic anisotropy, stopped by an error (10 atoms, 432 k-points, spin-polarised): 45 s on 16 vCPUs (Intel Xeon)."]}}